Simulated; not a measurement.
{"formula": "Bi2ZrO5", "space_group": "Pnma", "property": "effective masses", "method": {"name": "r²SCAN without spin–orbit coupling or phonons, as the bare bands' conductivity masses, averaged over each edge's carriers at 300 K", "program": "The DFT code and BoltzTraP2 26.3.1", "known_error": "Without spin–orbit coupling, masses in compounds of Tl, Pb, Bi, Po or At can be far off, and in our tests on two lead chalcogenides were about four times the measured ones or more."}, "notes": ["A carrier's mass is the harmonic mean over directions.", "The distance to the next band is the least at one k-point, among the states within 0.1 eV of the edge.", "Spin–orbit coupling on its heavy atoms can change the masses markedly.", "The remaining notes are on the crystal's structure and ground state.", "The gap in r²SCAN is typically 20 to 30% too narrow, by our tests.", "With spin–orbit coupling a gap in r²SCAN is usually too narrow, so it needn't be nearer the real one than the gap without."], "caution": "The crystal's structure or ground state is in some doubt; see the notes after the results.", "values": {"electron_mass_mₑ": 0.45, "electron_masses_by_direction_mₑ": {"along b": 0.31, "along a": 0.42, "along c": 0.91}, "electron_density_of_states_mass_mₑ": 0.56, "effective_density_of_conduction_states_at_300_K_per_cm3": 1.1e+19, "conduction_bottom_at": "Γ", "distance_to_the_next_conduction_band_eV": 0.42, "hole_mass_mₑ": 0.68, "hole_masses_by_direction_mₑ": {"along b": 0.44, "along a": 0.7, "along c": 1.4}, "hole_density_of_states_mass_mₑ": 0.75, "effective_density_of_valence_states_at_300_K_per_cm3": 1.6e+19, "valence_top_at": "Γ", "distance_to_the_next_valence_band_eV": 0.27}, "structure": {"cell": {"a": 9.943, "b": 6.845, "c": 6.28}, "sites": [["Bi", "8d", 0.1731, 0.0003, 0.0208], ["Zr", "4c", 0.4978, 0.25, 0.9387], ["O", "4c", 0.2069, 0.25, 0.6632], ["O", "4c", 0.314, 0.25, 0.1345], ["O", "4c", 0.4917, 0.25, 0.587], ["O", "8d", 0.0843, 0.0308, 0.3464]], "relaxed_in": "r²SCAN", "starting_structure": "a calculated one from the Alexandria database"}, "ground_state": {"method": "r²SCAN", "program": "dft", "energy_above_hull_meV_per_atom": 53, "magnetic_order": "none"}, "notes_on_the_results": {"notes": ["The remaining notes are on the crystal's structure and ground state.", "The ground state's band edges weren't searched for again with spin–orbit coupling, so its gap with that may be too wide."]}, "run_times": {"this_property": ["r²SCAN single point with band energies, 6 runs (32 atoms, 24 k-points): from 10 s (bands at 30 k-points) to 71 s (bands at 320 k-points) on 16 vCPUs (AMD EPYC), summing to 4.4 min.", "BoltzTraP2, band interpolation and Boltzmann transport (32 atoms, 4 bands, 593 irreducible k-points): 10 s on 4 vCPUs (Intel Xeon).", "Together these used 71 vCPU-minutes."]}}